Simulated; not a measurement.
{"formula": "YCu3Ga2", "space_group": "Cmmm", "property": "Bader charges", "method": {"name": "r²SCAN, with Bader's analysis of the density", "program": "our DFT code", "known_error": "In our tests on over 100 crystals, our DFT code's and VASP's mean charges of an element differed by 0.01 e in the median, and by about 0.3 e at most, in perchlorates, where our DFT code's match a calculation with all the electrons."}, "notes": ["A Bader charge is not an oxidation state: in a salt it's usually smaller, and in an alloy it also counts how the atoms share the space.", "Our own script averages the atoms' charges, and gives any maximum of the density on a bond between two like atoms of a non-metal or metalloid to those atoms.", "Electrons between the atoms, as in an electride, count as an atom's unless the density has a maximum there."], "caution": "The crystal's structure or ground state is in some doubt; see the notes after the results.", "values": {"mean_charges_e": {"Y": 1.7, "Cu": -0.41, "Ga": -0.24}, "mean_basin_volumes_Å3": {"Y": 15.5, "Cu": 14.5, "Ga": 16.9}}, "structure": {"cell": {"a": 5.181, "b": 8.74, "c": 4.096}, "sites": [["Y", "2a", 0, 0, 0], ["Cu", "2c", 0.5, 0, 0.5], ["Cu", "4i", 0, 0.3377, 0], ["Ga", "4f", 0.25, 0.25, 0.5]], "relaxed_in": "r²SCAN", "starting_structure": "a calculated one, made by putting other elements into a structure from the Materials Project or the Crystallography Open Database and relaxing it with the learned potential PET-OMat"}, "ground_state": {"method": "r²SCAN", "program": "our DFT code", "energy_above_hull_meV_per_atom": 0, "magnetic_order": "none"}, "notes_on_the_results": {"notes": ["The remaining notes are on the crystal's structure and ground state.", "Learned potentials relaxed some other structures of this formula and put them higher, and DFT didn't calculate them, so one may still be lower."]}, "run_times": {"this_property": ["Our DFT code, r²SCAN single point with Bader charges (6 atoms, 1,000 k-points): 37 s on 4 vCPUs (AMD EPYC)."]}}